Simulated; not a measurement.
{"formula": "NbRh2Ir", "space_group": "P4/mmm", "property": "Mössbauer parameters", "of": {"nucleus": "193Ir"}, "method": {"name": "r²SCAN", "program": "dft", "known_error": "These runs use's own PAW data, which differ from the ground state's."}, "notes": ["Spin–orbit coupling is left out, which can move the gradients at and beside Ir. In our tests it moved some heavy elements' by next to nothing, and Bi's in Bi₂Se₃ by over half."], "structure": {"cell": {"a": 3.867, "c": 3.899}, "sites": [["Nb", "1a", 0, 0, 0], ["Rh", "2e", 0, 0.5, 0.5], ["Ir", "1c", 0.5, 0.5, 0]], "relaxed_in": "r²SCAN", "starting_structure": "a calculated one from the Alexandria database"}, "values": {"sites": {"Ir": {"isomer_shift_mm_per_s": 1.0, "quadrupole_splitting_mm_per_s": -0.96, "Vzz_1e21_V_per_m2": -6.25, "asymmetry": 0, "Vzz_axis": "along c"}}}, "ground_state": {"method": "r²SCAN", "program": "dft", "energy_above_hull_meV_per_atom": 3, "magnetic_order": "none"}, "notes_on_the_results": {"notes": ["The parameters are for atoms at rest. Velocities are for the γ ray of 73 keV. The splitting has the sign of eQVzz, for the ground level's tabulated quadrupole moment Q of +751 mb (Stone, IAEA, INDC(NDS)-0833, 2021).", "By Löwdin's projections in the DFT code, Ir's d orbitals hold 7.90 electrons, and dxy + dx²−y² − (dxz + dyz)/2 − dz² is +0.01, with z along the axis of Vzz. These counts move charge from anions to cations, so they compare only between sites with like neighbours, and to about 0.03 electron. A positive imbalance makes Vzz more positive, but uneven p orbitals, which aren't counted, often outweigh it.", "The isomer shift is against Ir metal, from the density at the nucleus by a straight line that is fitted to the measured shifts of 7 sites. So few sites make the known error itself unsure, and five of them are complex ions, which we calculated in salts of our own choice."]}, "run_times": {"this_property": ["r²SCAN single point with electric field gradients (4 atoms, 17,100 k-points): 53 s on 4 vCPUs (Intel Xeon).", "r²SCAN single point with electric field gradients on a coarser k-mesh as a check (4 atoms, 6,750 k-points): 59 s on 4 vCPUs (Intel Xeon).", "r²SCAN single point (4 atoms, 3,456 k-points): 38 s on 4 vCPUs (Intel Xeon).", "Together these used 10 vCPU-minutes."]}}